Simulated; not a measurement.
{"formula": "CrPO4", "space_group": "P-1", "property": "effective masses", "method": {"name": "r²SCAN+U without spin–orbit coupling or phonons, as the bare bands' conductivity masses, averaged over each edge's carriers at 300 K", "program": "The DFT code and BoltzTraP2 26.3.1"}, "notes": ["A carrier's mass is the harmonic mean over directions.", "The distance to the next band is the least at one k-point, among the states within 0.1 eV of the edge.", "The moments are held in their order, which a real crystal may have lost at 300 K. Another order, even of nearly the same energy, can halve or double a heavy mass.", "Values are capped at 50 mₑ. A heavier mass is only rough, and the interpolation's noise can make it far too light.", "These masses can depend strongly on the U, and with the same U two codes differed by a quarter in one of our tests. Real carriers in such a crystal may hop as small polarons, which are left out.", "The remaining notes are on the crystal's structure and ground state.", "In our tests on oxides, the gap in r²SCAN with a U missed measured ones by 0.5 eV on average, and was about as often too wide as too narrow.", "r²SCAN+U can choose the wrong magnetic order, or give one to a crystal that really has none."], "caution": "Some of these results are doubtful; see the notes after them.", "values": {"electron_mass_mₑ": 7.7, "electron_masses_by_direction_mₑ": {"along b": 3.2, "at 6° from the normal to the bc plane": 15, "normal to the ab plane": "over 50"}, "electron_density_of_states_mass_mₑ": 10, "effective_density_of_conduction_states_at_300_K_per_cm3": 8.5e+20, "distance_to_the_next_conduction_band_of_its_spin_eV": 0.0, "hole_mass_mₑ": 11, "hole_masses_by_direction_mₑ": {"along a": 3.5, "at 18° from c": "over 50", "at 15° from the normal to the ac plane": "over 50"}, "hole_density_of_states_mass_mₑ": 9.3, "effective_density_of_valence_states_at_300_K_per_cm3": 7.1e+20, "distance_to_the_next_valence_band_of_its_spin_eV": 0.21}, "structure": {"cell": {"a": 5.475, "b": 6.374, "c": 9.131, "alpha": 72.42, "beta": 80.69, "gamma": 76.93}, "sites": [["Cr", "2i", 0.1963, 0.0893, 0.1959], ["Cr", "2i", 0.2955, 0.1621, 0.5667], ["P", "2i", 0.1575, 0.7115, 0.5298], ["P", "2i", 0.3422, 0.8466, 0.9071], ["O", "2i", 0.0695, 0.8181, 0.3628], ["O", "2i", 0.1025, 0.2411, 0.3759], ["O", "2i", 0.1437, 0.762, 0.8535], ["O", "2i", 0.2399, 0.9273, 0.0476], ["O", "2i", 0.2696, 0.4685, 0.5654], ["O", "2i", 0.353, 0.8455, 0.5457], ["O", "2i", 0.3976, 0.3077, 0.0767], ["O", "2i", 0.4325, 0.0465, 0.7641]], "relaxed_in": "r²SCAN+U (U = 1 eV on Cr)", "starting_structure": "a calculated one from the Alexandria database"}, "ground_state": {"method": "r²SCAN+U", "program": "dft", "energy_above_hull_meV_per_atom": 73, "magnetic_order": "antiferromagnetic"}, "notes_on_the_results": {"notes": ["Electrons: 3.17 mₑ along b, 14.6 at 6° from the normal to the bc plane and 140 normal to the ab plane, with a harmonic mean of 7.67. Their density-of-states mass, with all bands and valleys, is 10.5 mₑ. At the edge's own wavevector, the next band of its spin lies 0.25 eV higher. Among the states within 0.1 eV of the edge, that vertical distance falls to zero.", "Holes: 3.52 mₑ along a, 1100 at 18° from c and 3000 at 15° from the normal to the ac plane, with a harmonic mean of 10.5. Their density-of-states mass, with all bands and valleys, is 9.33 mₑ. At the edge's own wavevector, the next band of its spin lies 0.27 eV lower. Among the states within 0.1 eV of the edge, that vertical distance falls to about 0.21 eV.", "The gap of these bands, 2.16 eV, is well under HSE06's, 3.62, but HSE06 can overstate the gaps of such compounds, so either may be the nearer.", "The magnetic cell is twice as large as the crystal's primitive cell. That folds the bands, so the next band can be the same one, brought from another wavevector.", "The remaining notes are on the crystal's structure and ground state.", "The crystal lies 73 meV per atom above another structure of this formula, a measured one (COD 1544344) in space group Imma."], "on_the_method": {"known_error": "We have no test on magnets or on bands as narrow as its electrons' and holes', whose masses depend strongly on the functional and the U, and whose real carriers often hop as small polarons."}}, "run_times": {"this_property": ["r²SCAN+U single point with band energies, 4 runs (48 atoms, 72 k-points, spin-polarised): from 2.4 min (bands at 58 k-points) to 8.3 min (bands at 320 k-points) on 16 vCPUs (Intel Xeon), summing to 24 min.", "BoltzTraP2, band interpolation and Boltzmann transport (48 atoms, 12 bands, 320 irreducible k-points): 5 s on 4 vCPUs (Intel Xeon).", "Together these used 6.5 vCPU-hours."]}}